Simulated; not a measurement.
{"material": "amorphous SiO₂/largely crystalline HfO₂ with an oxide layer of La, at 10.9×10¹⁴ cations/cm²", "family": "thinner and thicker dipole layers between amorphous silica and largely crystalline hafnia", "design": {"dopant": "La", "codopant": null, "share": 50, "cations": 12}, "added_cations_1e14_per_cm2": {"La": 10.88}, "method": "Learned potentials made this structure. NEP89 quenched the two films, and PET-MAD relaxed them, and then, with every mass set to 25 u, melted the middle of the stack at 5000 K, held it at 3200 K for 4.5 ps, cooled it to 1400 K in 9 ps and then to 100 K, and relaxed it. r²SCAN at 500 eV (PAW, Γ point, dipole correction) then relaxed it for up to 12 steps, towards 0.12 eV/Å. Atoms tagged 0 stayed where the potentials put them, and those tagged 2 moved as one body. The undoped stacks' and crystalline oxides' values were calculated beforehand in the DFT code, with the same PAW files. A threshold shift is the vacuum step of a blank, which is the same stack with a layer of HfO₂, less this stack's. The blank's layer has as many cations as this one. What HSE06 adds to the blank is taken from a blank with eight. No cell was tested for whether bonds still join the silica to the hafnia.", "check_against_measurements": "At this dose the method failed its check. With La, Al and Y, mean shifts from the blank were 0.37 V off, where predicting no shift gives 0.29, though the three came out in the measured order. From the stack with no layer, which wasn't the check's zero, they were 0.20 V off. The measured values were interpolated or scaled from other doses, and the other elements and quantities are unchecked at this one. Measured with La alone, in other stacks: −55 mV for each 10¹⁴/cm² (Suarez-Segovia et al., IEEE Electron Device Letters), and −0.35 V from a cap of unknown dose (Sato et al., VLSI Symposium 2008).", "limits": "There is no silicon channel, gate metal or fixed charge, and the layer was put at the interface by hand. The potentials have no explicit long-range electrostatics. PET-MAD's energies favour large dipoles more than r²SCAN's do, so it probably exaggerates differences between layers. The slab's free faces can set its gap. The melt's height is fixed by an assumed volume for each oxide, which the added thickness mostly repeats.", "note": "This is one small glass. Its step scatters from glass to glass by 0.6 to 1.2 V, depending on the layer, so only the mean of many is a prediction. A state's shares are as the DFT code divides it among the atoms, and another division would give other shares.", "zero_of_the_shifts": "The blank only adds HfO₂ to HfO₂, which should shift nothing, yet its vacuum step lies 0.41 ± 0.05 V from that of the stack with no layer, for an unknown cause. So the zero of these shifts is unsure by about that much, and those from the blank were mostly more negative than the measured ones.", "threshold_shift_of_all_cells_V": {"mean": -0.911, "standard_error": 0.063, "cells": 128, "mean_from_the_stack_with_no_layer": -0.501}, "r2SCAN": {"vacuum_step_hafnia_less_silica_eV": -0.692, "slab_gap_eV": 3.882, "highest_filled_state_shares": {"O": 0.91, "Si": 0.01, "Hf": 0.0, "La": 0.08}, "lowest_empty_state_shares": {"O": 0.36, "Si": 0.01, "Hf": 0.02, "La": 0.61}, "threshold_shift_V": -0.746, "largest_force_left_eV_per_angstrom": 0.102, "dopants": {"La": {"effective_coordination_number": 5.74, "oxygen_bond_angstrom": 2.417, "share_of_its_oxygens_on_Si": 0.39, "share_of_its_oxygens_on_Hf": 0.5}}, "Si_O_Si_bridges": 41, "oxygens_on_one_Si": 14, "O_O_bonds": 0}, "structure_from_the_learned_potentials": {"cell_angstrom": [10.5, 10.5, 31.0], "elements": "O Si Si O O Si Si O O Si O O O O O O Si Si O O O O O Si O O O O O Si O O Si Si Si O O O O O Si O Si O O Si O Si O O O O O O Si Si Si O Si O Si O O O O O Si Si Si O O O O O Hf O O O O O Hf O Hf O Hf O O O O Hf O O O O O Hf O Hf Hf O Hf O O Hf Hf O O O O Hf O O Hf O O Hf Hf O Hf Hf O Hf Hf O O O Hf O O O O Hf O Hf O O Hf Hf O O O O O O La La O La O O La La O O La O La O O O La La O O La O O O O O La La O O", "tags": "100010010110110111110011000011111010011100101100100110011100101100100111222212212121221211222221122221211212112212211212111111212112211222111111111111111111111111111111111111", "positions_angstrom": [[0.608, 3.591, 10.63], [0.858, 0.258, 6.704], [0.683, 7.931, 6.356], [0.767, 7.976, 7.986], [9.934, 3.544, 13.094], [5.648, 7.048, 6.611], [1.409, 3.101, 6.769], [6.211, 9.976, 15.128], [6.904, 7.275, 5.559], [2.474, 1.27, 12.367], [10.183, 8.942, 12.591], [8.52, 2.298, 8.232], [2.514, 10.202, 12.405], [5.802, 10.33, 12.224], [2.857, 6.079, 8.076], [3.997, 2.409, 15.674], [2.674, 6.987, 9.436], [5.792, 9.43, 13.642], [2.293, 8.561, 9.739], [3.761, 2.035, 12.994], [10.346, 3.455, 6.511], [1.143, 9.414, 5.822], [9.517, 1.93, 15.008], [9.255, 9.101, 11.311], [4.306, 6.373, 5.955], [8.108, 4.556, 7.01], [7.948, 8.412, 7.643], [8.141, 2.042, 5.758], [8.253, 10.358, 11.418], [7.678, 2.638, 9.622], [2.984, 5.834, 12.721], [3.984, 6.577, 10.374], [4.672, 2.629, 14.207], [8.178, 8.204, 6.022], [6.721, 0.03, 10.904], [1.36, 10.481, 8.227], [1.685, 6.778, 5.828], [2.267, 1.656, 10.77], [6.386, 9.494, 9.665], [2.526, 7.752, 17.114], [8.206, 0.493, 6.312], [6.148, 6.028, 7.759], [9.842, 3.915, 11.496], [6.993, 0.261, 7.407], [1.012, 3.591, 15.297], [0.283, 2.673, 14.223], [1.627, 2.932, 8.356], [8.802, 3.104, 6.835], [10.163, 9.402, 10.006], [5.395, 8.51, 7.34], [6.852, 3.969, 9.261], [8.618, 3.021, 10.911], [5.072, 4.182, 13.926], [9.749, 0.4, 6.826], [2.838, 5.842, 6.482], [1.955, 3.02, 9.967], [8.156, 6.201, 11.056], [8.361, 7.79, 11.154], [6.639, 9.308, 8.075], [1.596, 1.596, 6.136], [9.315, 1.216, 16.493], [2.412, 4.269, 6.196], [6.189, 2.037, 14.335], [6.682, 1.502, 10.199], [9.667, 7.594, 5.833], [8.064, 9.692, 5.317], [2.971, 5.496, 11.167], [0.899, 9.18, 9.077], [7.376, 5.182, 8.327], [8.212, 6.017, 9.416], [9.551, 5.489, 11.558], [3.135, 4.032, 10.482], [4.65, 6.528, 23.871], [4.319, 8.278, 25.682], [3.171, 10.028, 25.256], [7.128, 4.778, 25.636], [8.922, 6.552, 15.699], [9.572, 8.281, 25.679], [7.171, 10.031, 23.677], [3.695, 2.976, 19.749], [0.507, 1.278, 24.15], [8.879, 6.252, 20.423], [5.764, 4.777, 24.158], [8.644, 9.964, 19.895], [3.174, 3.028, 25.254], [1.876, 4.783, 25.632], [3.301, 1.26, 21.631], [7.177, 6.522, 23.675], [3.412, 4.756, 21.65], [7.432, 10.049, 21.612], [4.647, 3.028, 23.863], [4.645, 10.031, 23.872], [9.898, 6.532, 23.866], [1.875, 1.278, 25.622], [9.572, 4.783, 25.683], [2.122, 9.98, 21.478], [0.912, 6.669, 19.959], [8.427, 6.528, 25.259], [5.762, 1.28, 24.161], [9.57, 1.274, 25.678], [8.425, 3.029, 25.264], [3.296, 8.22, 21.704], [1.922, 3.032, 23.67], [2.262, 3.015, 21.484], [4.011, 6.399, 17.528], [7.177, 3.029, 23.678], [9.987, 4.995, 18.017], [9.898, 3.032, 23.874], [0.844, 1.285, 21.938], [9.908, 8.19, 20.292], [9.891, 10.028, 23.861], [7.13, 8.278, 25.628], [10.348, 4.866, 19.981], [1.922, 10.025, 23.669], [1.926, 6.528, 23.67], [7.333, 2.879, 21.589], [7.339, 6.662, 21.629], [4.316, 1.283, 25.682], [4.765, 8.268, 20.229], [3.174, 6.527, 25.257], [3.666, 6.462, 19.765], [4.759, 1.165, 20.144], [2.209, 6.51, 21.513], [6.281, 4.752, 21.924], [0.82, 4.804, 21.944], [6.105, 9.952, 20.098], [0.512, 4.782, 24.155], [6.169, 6.587, 20.064], [1.878, 8.28, 25.626], [5.037, 6.738, 15.894], [0.805, 9.762, 19.876], [8.425, 10.028, 25.258], [7.128, 1.282, 25.637], [4.93, 4.711, 20.19], [5.996, 8.272, 22.018], [4.318, 4.774, 25.677], [0.511, 8.282, 24.151], [5.76, 8.279, 24.158], [6.826, 8.197, 13.398], [5.957, 1.25, 21.97], [5.193, 0.82, 18.088], [8.887, 3.558, 20.536], [2.372, 0.303, 16.804], [1.1, 3.198, 19.803], [2.215, 2.623, 17.304], [7.26, 9.757, 18.008], [8.492, 1.248, 21.797], [0.764, 5.902, 16.183], [2.674, 4.944, 17.162], [9.268, 8.017, 18.321], [0.846, 9.311, 17.412], [5.937, 2.803, 17.122], [7.941, 1.493, 17.299], [0.037, 1.498, 17.515], [1.931, 8.204, 12.947], [7.034, 5.605, 12.039], [7.869, 5.936, 17.621], [0.769, 8.268, 22.015], [9.284, 10.096, 16.257], [1.194, 1.728, 13.308], [9.988, 1.415, 20.004], [7.518, 3.776, 13.946], [5.38, 4.91, 18.204], [1.628, 6.189, 10.447], [8.912, 8.46, 14.56], [7.434, 4.215, 16.103], [4.294, 8.758, 13.859], [5.196, 8.25, 18.171], [6.193, 2.893, 19.929], [0.783, 7.952, 14.933], [4.194, 9.584, 16.372], [5.203, 6.433, 13.624], [8.542, 8.332, 21.823], [3.539, 9.961, 19.912]]}, "structure_after_r2SCAN": {"cell_angstrom": [10.5, 10.5, 31.0], "elements": "O Si Si O O Si Si O O Si O O O O O O Si Si O O O O O Si O O O O O Si O O Si Si Si O O O O O Si O Si O O Si O Si O O O O O O Si Si Si O Si O Si O O O O O Si Si Si O O O O O Hf O O O O O Hf O Hf O Hf O O O O Hf O O O O O Hf O Hf Hf O Hf O O Hf Hf O O O O Hf O O Hf O O Hf Hf O Hf Hf O Hf Hf O O O Hf O O O O Hf O Hf O O Hf Hf O O O O O O La La O La O O La La O O La O La O O O La La O O La O O O O O La La O O", "tags": "100010010110110111110011000011111010011100101100100110011100101100100111222212212121221211222221122221211212112212211212111111212112211222111111111111111111111111111111111111", "positions_angstrom": [[0.596, 3.33, 10.628], [0.858, 0.258, 6.704], [0.683, 7.931, 6.356], [0.767, 7.976, 7.986], [9.933, 3.304, 13.036], [5.648, 7.048, 6.611], [1.409, 3.101, 6.769], [6.346, 9.634, 14.951], [6.904, 7.275, 5.559], [2.554, 1.023, 12.143], [10.249, 9.066, 12.61], [8.52, 2.298, 8.232], [2.626, 9.962, 12.133], [5.762, 10.27, 12.166], [2.857, 6.079, 8.076], [4.055, 2.387, 15.342], [2.593, 6.925, 9.45], [5.794, 9.231, 13.466], [2.253, 8.495, 9.753], [3.829, 1.779, 12.768], [10.346, 3.455, 6.511], [1.143, 9.414, 5.822], [9.564, 1.426, 14.733], [9.332, 9.145, 11.318], [4.306, 6.373, 5.955], [8.108, 4.556, 7.01], [7.948, 8.412, 7.643], [8.141, 2.042, 5.758], [8.224, 10.304, 11.393], [7.634, 2.603, 9.6], [2.644, 5.641, 12.713], [3.808, 6.478, 10.506], [4.77, 2.488, 13.886], [8.178, 8.204, 6.022], [6.7, -0.008, 10.876], [1.36, 10.481, 8.227], [1.685, 6.778, 5.828], [2.367, 1.459, 10.56], [6.39, 9.429, 9.658], [2.692, 7.205, 16.725], [8.206, 0.493, 6.312], [6.148, 6.028, 7.759], [9.839, 3.723, 11.466], [6.993, 0.261, 7.407], [1.042, 3.111, 15.108], [0.281, 2.265, 14.008], [1.627, 2.932, 8.356], [8.802, 3.104, 6.835], [10.159, 9.478, 9.974], [5.395, 8.51, 7.34], [6.852, 3.969, 9.261], [8.568, 2.919, 10.893], [5.171, 3.962, 13.336], [9.749, 0.4, 6.826], [2.838, 5.842, 6.482], [1.963, 2.869, 9.934], [8.31, 6.138, 10.979], [8.647, 7.694, 11.208], [6.639, 9.308, 8.075], [1.596, 1.596, 6.136], [9.4, 0.647, 16.169], [2.412, 4.269, 6.196], [6.274, 1.92, 14.19], [6.637, 1.446, 10.13], [9.667, 7.594, 5.833], [8.064, 9.692, 5.317], [2.706, 5.359, 11.157], [0.899, 9.18, 9.077], [7.376, 5.182, 8.327], [8.297, 6.017, 9.344], [9.627, 5.312, 11.514], [3.058, 3.938, 10.486], [4.867, 5.752, 23.406], [4.537, 7.502, 25.217], [3.388, 9.252, 24.791], [7.346, 4.002, 25.171], [8.666, 5.842, 15.104], [9.79, 7.505, 25.214], [7.388, 9.256, 23.212], [3.841, 2.219, 19.312], [0.724, 0.502, 23.685], [9.048, 5.527, 19.912], [5.981, 4.002, 23.693], [8.84, 9.161, 19.402], [3.391, 2.252, 24.789], [2.093, 4.008, 25.167], [3.487, 0.5, 21.196], [7.394, 5.746, 23.21], [3.593, 3.995, 21.204], [7.653, 9.271, 21.146], [4.864, 2.252, 23.398], [4.863, 9.255, 23.407], [10.116, 5.756, 23.402], [2.092, 0.502, 25.157], [9.789, 4.008, 25.218], [2.316, 9.224, 21.012], [1.102, 5.892, 19.508], [8.644, 5.753, 24.794], [5.979, 0.504, 23.696], [9.787, 0.498, 25.213], [8.643, 2.253, 24.8], [3.496, 7.479, 21.284], [2.139, 2.256, 23.205], [2.432, 2.258, 21.026], [4.116, 5.747, 17.08], [7.394, 2.253, 23.213], [10.057, 4.26, 17.622], [10.115, 2.256, 23.409], [1.036, 0.527, 21.479], [10.136, 7.438, 19.804], [10.109, 9.252, 23.396], [7.348, 7.502, 25.163], [10.514, 4.114, 19.536], [2.139, 9.25, 23.204], [2.143, 5.752, 23.205], [7.5, 2.13, 21.134], [7.546, 5.896, 21.174], [4.533, 0.507, 25.217], [4.964, 7.518, 19.811], [3.391, 5.751, 24.792], [3.842, 5.756, 19.366], [4.941, 0.428, 19.74], [2.406, 5.764, 21.049], [6.466, 3.997, 21.482], [1.014, 4.04, 21.496], [6.286, 9.211, 19.68], [0.73, 4.006, 23.69], [6.376, 5.796, 19.609], [2.096, 7.504, 25.162], [5.078, 6.103, 15.395], [0.999, 9.031, 19.422], [8.642, 9.252, 24.793], [7.345, 0.507, 25.172], [5.079, 3.966, 19.745], [6.212, 7.488, 21.559], [4.536, 3.998, 25.212], [0.728, 7.506, 23.686], [5.977, 7.504, 23.693], [6.725, 7.993, 13.02], [6.15, 0.491, 21.526], [5.363, 0.09, 17.707], [9.056, 2.83, 20.136], [2.536, -0.223, 16.229], [1.258, 2.454, 19.35], [2.326, 2.101, 16.931], [7.385, 9.135, 17.559], [8.663, 0.484, 21.317], [0.768, 5.393, 15.956], [2.616, 4.45, 16.924], [9.62, 7.233, 17.77], [0.928, 8.796, 16.9], [6.068, 2.095, 16.709], [8.135, 0.888, 17.147], [0.211, 0.815, 17.105], [1.918, 8.101, 12.953], [7.126, 5.557, 11.87], [7.918, 5.334, 17.404], [0.97, 7.499, 21.54], [9.28, 9.538, 15.87], [1.211, 1.449, 12.998], [10.151, 0.671, 19.554], [7.617, 3.84, 13.906], [5.409, 4.208, 17.754], [1.466, 6.07, 10.308], [8.8, 7.892, 14.217], [7.634, 3.578, 16.079], [4.298, 8.564, 13.714], [5.447, 7.453, 17.771], [6.33, 2.17, 19.498], [0.63, 7.514, 14.779], [4.305, 8.961, 16.181], [5.112, 6.215, 13.098], [8.76, 7.561, 21.352], [3.739, 9.199, 19.459]]}, "run_times": ["melt and quench of 2 cells with the learned potential PET-MAD, 64 runs (174 atoms): 2,395 to 6,739 s each on 4 vCPUs (AMD EPYC, Intel Xeon).", "r²SCAN relaxation, 128 runs (174 atoms): 139 to 1,175 s each on 16 vCPUs (AMD EPYC, Intel Xeon).", "HSE06 single point, 4 runs (174 atoms): 492 to 1,382 s each on 16 vCPUs (AMD EPYC, Intel Xeon)."]}